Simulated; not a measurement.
{"formula": "CaLaCo2Ge4", "space_group": "Amm2", "property": "surface energy and work function", "of": {"face": "(0 1 1)", "terminations": ["La, with Ge at 0.59 Å beneath it as cut", "Ca, with Ge at 0.58 Å beneath it as cut"]}, "method": {"name": "r²SCAN on a slab", "program": "dft", "known_error": "In our r²SCAN tests on four faces of Fe and Ni, work functions were 0.25 to 1.0 eV too low, and Fe's mean surface energy matched measurement; other magnets' are untested."}, "notes": ["The slab was started in the crystal's magnetic order, and no other was tried at the face.", "The surface stress is rough: in our test on one face of a metal, it went from 0.8 to 1.9 N/m with the mesh and the thickness.", "The moments are sizes, for each element's outermost atoms, however deep those lie. Each is within a sphere whose radius is about 0.4 of its atom's shortest bond, so a change in that bond at the face changes the value by that alone.", "The cut breaks 11.1 Ca–Ge (3.16 to 3.32 Å), 11.1 La–Ge (3.20 to 3.41 Å), 5.5 Ca–Co (3.25 Å), 5.5 Co–Ge (2.41 to 2.47 Å) and 5.5 La–Co (3.22 Å) bonds per nm², for the two new faces together.", "The slab's two sides differ, so its energy and stress are their means, and any pair of numbers is in the order of the terminations.", "The slab is bare and stoichiometric. A learned potential (PET-OMat) chose its cut and starting positions, from which r²SCAN relaxed it, with its middle held. A reconstruction may have been missed, and no other thickness was tried.", "The remaining notes are on the crystal's structure and ground state.", "r²SCAN puts the magnetic metals Cr, Fe and Co too low in energy beside many of their compounds, so one that has been made can seem unstable, most of all where that element is among its competing phases."], "caution": "The crystal's structure or ground state is in some doubt; see the notes after the results.", "structure": {"cell": {"a": 4.159, "b": 4.301, "c": 16.799}, "sites": [["Ca", "2a", 0, 0, 0], ["La", "2b", 0.5, 0, 0.2178], ["Co", "2a", 0, 0, 0.7882], ["Co", "2b", 0.5, 0, 0.4252], ["Ge", "2a", 0, 0, 0.3601], ["Ge", "2a", 0, 0, 0.6503], ["Ge", "2b", 0.5, 0, 0.5605], ["Ge", "2b", 0.5, 0, 0.8599]], "relaxed_in": "r²SCAN", "starting_structure": "a calculated one from the Open Quantum Materials Database", "slab": {"atoms": 48, "thickness_A": 12.5, "surface_cell": {"a": 8.32, "b": 8.67, "gamma": 90.0}}}, "values": {"mean_surface_energy_J_per_m2": 1.06, "work_function_eV": [2.99, 3.25], "mean_tensile_surface_stress_averaged_over_directions_N_per_m": 1.0, "outer_atoms_move_out_from_slab_middle_A": [{"La": -0.16}, {"Ca": -0.27}], "moment_within_spheres_of_topmost_atoms_μB": [{"Co": 1.53}, {"Co": {"least": 1.48, "greatest": 1.79}}], "their_moment_within_spheres_in_the_crystal_μB": [{"Co": 0.0}, {"Co": 0.9}]}, "ground_state": {"method": "r²SCAN", "program": "dft", "energy_above_hull_meV_per_atom": 34, "magnetic_order": "antiferromagnetic"}, "notes_on_the_results": {"notes": ["The remaining notes are on the crystal's structure and ground state.", "Only some starts reach its moments, and DFT often gives such a metal moments that the real one lacks, so this one's may not be real."]}, "run_times": {"this_property": ["The learned potential PET-OMat, first guess at the structure, which DFT may not use (16 atoms): 9 s on 4 vCPUs (AMD EPYC).", "The learned potential PET-OMat, screening and relaxations of candidate slabs, 3 runs (at most 96 atoms): from 66 s (1 face) to 3.6 min (12 faces) on 16 vCPUs, summing to 6.0 min.", "r²SCAN relaxation in a fixed cell, 4 runs (spin-polarised, cell with vacuum): from 2.6 min (32 atoms, 49 k-points, 4 steps) to 22 min (32 atoms, 49 k-points, 5 steps) on 16 vCPUs, summing to 50 min.", "r²SCAN single point, 7 runs (spin-polarised): from 1.9 min (16 atoms, 800 k-points) to 15 min (48 atoms, 49 k-points, cell with vacuum) on 16 vCPUs, summing to 48 min.", "Together these used 28 vCPU-hours.", "These runs were for 4 cuts of its faces together."]}}